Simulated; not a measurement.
{"formula": "Tl3At2Br", "space_group": "Immm", "property": "spin–orbit splittings at the band edges", "method": {"name": "r²SCAN with spin–orbit coupling", "program": "dft", "known_error": "In our tests on 11 semiconductors with no atom heavier than tellurium, r²SCAN's split-off energies were typically 5% under the measured ones (in Carrier and Wei, arXiv:cond-mat/0403409), while its gaps are usually too narrow, and its spin splittings have had only one test against measurement (Sakano et al., arXiv:1205.3005)."}, "notes": ["The bands, and so the gap, were made self-consistent with spin–orbit coupling, with no atom moved.", "The crystal has an inversion, which with time reversal keeps every level twofold, so no band's spins are split.", "Coordinates of k are in the reciprocal axes of the conventional cell.", "The remaining notes are on the crystal's structure and ground state.", "Nearly all the compounds of At from which the hull is built are copies of like elements' compounds, so a missing competing phase is likelier than usual.", "Spin–orbit coupling, left out unless a result names it, is strong in At. In our r²SCAN tests it raised four astatides' formation energies by 0.2 eV per At atom, lowered KAtF₄'s by as much, and narrowed the astatides' gaps by up to 0.9 eV.", "Without spin–orbit coupling, the gap in r²SCAN+rVV10 of a halide of Tl or Pb is typically about 10% too narrow.", "With spin–orbit coupling a gap in r²SCAN+rVV10 is usually too narrow, so it needn't be nearer the real one than the gap without."], "structure": {"cell": {"a": 4.906, "b": 6.928, "c": 14.55}, "sites": [["Tl", "2a", 0, 0, 0], ["Tl", "4i", 0, 0, 0.3496], ["At", "4j", 0.5, 0, 0.1735], ["Br", "2d", 0.5, 0, 0.5]], "relaxed_in": "r²SCAN+rVV10", "starting_structure": "a guess, made by putting other elements into another crystal's structure, with its cell estimated from like compounds, by learned potentials and a fit to DFT's volumes"}, "values": {"r²SCAN_gap_without_the_coupling_eV": 1.96, "r²SCAN_gap_with_the_coupling_eV": 1.39, "valence_top_at": "zone-boundary point k = (0, 0.5, 0.5)", "conduction_bottom_at": "zone-boundary point k = (0, 0.5, 0.5)", "valence_spin_splitting_meV": 0, "valence_spin_splitting_coefficient_α_eV_Å": 0, "conduction_spin_splitting_meV": 0, "conduction_spin_splitting_coefficient_α_eV_Å": 0}, "ground_state": {"method": "r²SCAN+rVV10", "program": "dft", "energy_above_hull_meV_per_atom": 32, "magnetic_order": "none"}, "notes_on_the_results": {"notes": ["Without the coupling, neither edge is a threefold level that lies clear of the other bands, so no split-off energy is given."]}, "run_times": {"this_property": ["r²SCAN single point, 2 runs (6 atoms): 11 s (48 k-points) and 16 s (160 k-points) on 4 vCPUs (Intel Xeon).", "r²SCAN single point with band energies, 2 runs (6 atoms, 48 k-points): 10 s (bands at 10 k-points) and 18 s (bands at 42 k-points) on 4 vCPUs (Intel Xeon).", "r²SCAN+SOC single point with band energies (6 atoms, 48 k-points, with a search for the band edges over many further k-points): 2.5 min on 16 vCPUs (Intel Xeon).", "Together these used 44 vCPU-minutes."]}}